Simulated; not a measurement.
{"formula": "Co3PtN", "space_group": "Pm-3m", "property": "plasma frequency and Fermi velocity", "method": {"name": "r²SCAN", "program": "The DFT code and BoltzTraP2 26.3.1", "known_error": "In our tests on 28 metals, its plasma frequencies missed the measured ones by 13% in the median and were mostly too high, most of all in the magnets Fe and FeSn, at 1.7 and 2.6 times the measured."}, "notes": ["BoltzTraP2 interpolated the bands from 330 irreducible k-points. The sums over the Fermi surface are at 300 K, without spin–orbit coupling. The plasma frequency is Drude's, unscreened. All electrons are taken to have one mean free path λ, which isn't calculated. Correlations that make electrons heavier are left out.", "These are the figures of the magnetic order that is given, and can change much with that order.", "The remaining notes are on the crystal's structure and ground state.", "r²SCAN can give a metal moments that are too large, or that the real one lacks, and can choose the wrong order."], "structure": {"cell": {"a": 3.791}, "sites": [["Co", "3c", 0, 0.5, 0.5], ["Pt", "1a", 0, 0, 0], ["N", "1b", 0.5, 0.5, 0.5]], "relaxed_in": "r²SCAN", "starting_structure": "a calculated one from the Open Quantum Materials Database"}, "values": {"plasma_frequency_eV": 3.57, "rms_fermi_velocity_1e5_m_per_s": 2.43, "resistivity_times_mean_free_path_1e-16_ohm_m2": 11.2, "spin_polarisation_of_current_percent": -10}, "ground_state": {"method": "r²SCAN", "program": "dft", "energy_above_hull_meV_per_atom": 58, "magnetic_order": "ferromagnetic"}, "notes_on_the_results": {"notes": ["The mean plasma frequency is 2.40 eV for the majority spin and 2.65 eV for the minority spin, which add in squares. In these sums the two spins have 0.07 and 0.83 states per eV and atom, with root-mean-square velocities of 5.85 and 1.88 × 10⁵ m/s. With one relaxation time, the current's spin polarisation is 10%, in favour of the minority spin."]}, "run_times": {"this_property": ["r²SCAN single point with band energies, 5 runs (5 atoms, 1,458 k-points, spin-polarised): from 15 s (bands at 60 k-points) to 21 s (bands at 320 k-points) on 4 vCPUs (AMD EPYC), summing to 93 s.", "BoltzTraP2, band interpolation and Boltzmann transport, 3 runs (5 atoms): from 10 s (9 bands, 60 irreducible k-points) to 15 s (10 bands, 330 irreducible k-points) on 4 vCPUs (AMD EPYC), summing to 40 s.", "Together these used 8.9 vCPU-minutes."]}}